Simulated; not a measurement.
{"formula": "Zr3Au4Zn4", "space_group": "Immm", "property": "relaxed structure and formation energy", "method": {"name": "r²SCAN", "program": "our DFT code", "known_error": "On alloys and other crystals with few anions or none in our tests, it missed measured formation enthalpies by 0.05 eV per atom and volumes by 1.5% on average. Its competing phases and elements may have used any of our builds. Put on one zero, their energies agreed within 0.13 meV per atom in nine of ten, but about one magnetic run in fifty ended in another state."}, "notes": ["A learned potential took the relaxation's first steps, and DFT finished it. No distortion of lower symmetry was looked for, except any that an order of spins or orbitals brings, so the crystal may be unstable against one.", "The values with spin–orbit coupling rest on a further run, with no atom moved. All the others leave it out. In our tests on six compounds, our DFT code and VASP differed by 0.01 eV per atom on average in the coupling's effect on the formation energy.", "The hull is built from a list of measured and predicted phases of these elements, in the same method. Most of those were relaxed by a learned potential and then loosely by DFT, which in a few left the potential's cell as it was.", "In our tests the cohesive energies of 22 transition metals missed by 0.4 eV per atom on average, and a compound carries its elements' errors in proportion.", "The states at the Fermi level are averaged over about 0.1 eV.", "A label such as Zr1 counts that element's sites, in the structure's order.", "The formation energy is relative to ω-Zr (lower in r²SCAN than its usual form), fcc Au and hcp Zn.", "Our list of phases has no other structure of this formula, so none was compared."], "values": {"formation_energy_eV_per_atom": -0.458, "energy_above_hull_meV_per_atom": 29, "cohesive_energy_eV_per_atom": 3.79, "band_gap_eV": 0.0, "states_at_fermi_level_per_eV_per_atom": 0.47, "unenhanced_sommerfeld_coefficient_mJ_per_K2_per_mol_of_atoms": 1.1, "density_g_per_cm3": 11.44, "volume_Å3_per_atom": 17.45, "magnetic_order": "none", "formation_energy_with_spin_orbit_eV_per_atom": -0.486, "band_gap_with_spin_orbit_eV": 0.0, "states_at_fermi_level_with_spin_orbit_per_eV_per_atom": 0.47, "dimensions_of_bonding": 3, "is_polar": false, "nearest_neighbours_Å": {"Au–Zn": 2.57, "Zr–Au": 2.99, "Zr–Zr": 3.03}, "neighbours": {"Zr1": "2 Zr at 3.03 Å, 8 Au at 3.03 Å and 4 Zn at 3.06 Å", "Zr2": "6 Au (4 at 2.99 and 2 at 3.00 Å), 6 Zn (4 at 3.00 and 2 at 3.11 Å) and 2 Zr at 3.03 Å", "Au1": "2 Zn at 2.57 Å, 3 Au (1 at 2.76 and 2 at 3.03 Å) and 6 Zr (2 at 3.00 and 4 at 3.03 Å)", "Au2": "5 Zn (1 at 2.60, 2 at 2.65 and 2 at 2.71 Å), 4 Zr at 2.99 Å and 2 Au at 3.03 Å", "Zn1": "4 Au (2 at 2.65 and 2 at 2.71 Å), 6 Zn (4 at 2.82 and 2 at 3.03 Å) and 2 Zr at 3.11 Å [anticuboctahedron]", "Zn2": "3 Au (2 at 2.57 and 1 at 2.60 Å), 6 Zr (4 at 3.00 and 2 at 3.06 Å) and 2 Zn at 3.03 Å"}, "lowest_mixture_of_other_formulas": [{"formula": "Zr3Au4Zn2", "space_group": "C2/m", "share_of_atoms": 0.584, "formation_energy_eV_per_atom": -0.575, "structure_is_from": "Alexandria"}, {"formula": "ZrAuZn2", "space_group": "Cmcm", "share_of_atoms": 0.312, "formation_energy_eV_per_atom": -0.426, "structure_is_from": "Alexandria"}, {"formula": "AuZn3", "space_group": "Pm-3n", "share_of_atoms": 0.104, "formation_energy_eV_per_atom": -0.18, "structure_is_from": "the Materials Project"}], "energy_above_that_mixture_meV_per_atom": 29}, "structure": {"cell": {"a": 3.027, "b": 4.466, "c": 28.397}, "sites": [["Zr", "2a", 0, 0, 0], ["Zr", "4j", 0.5, 0, 0.36], ["Au", "4i", 0, 0, 0.4513], ["Au", "4j", 0.5, 0, 0.1852], ["Zn", "4i", 0, 0, 0.2644], ["Zn", "4j", 0.5, 0, 0.0935]], "relaxed_in": "r²SCAN", "before_relaxation": {"source": "a calculated one from the Alexandria database", "space_group": "Immm", "cell": {"a": 3.007, "b": 4.542, "c": 28.78}, "sites": [["Zr", "2a", 0, 0, 0], ["Zr", "4j", 0.5, 0, 0.3601], ["Au", "4i", 0, 0, 0.4514], ["Au", "4j", 0.5, 0, 0.1849], ["Zn", "4i", 0, 0, 0.2655], ["Zn", "4j", 0.5, 0, 0.0932]]}}, "notes_on_the_results": {"notes": ["No lower state came from starting with parallel or opposed spins."]}, "run_times": {"relaxation_and_ground_state": ["The learned potential PET-MAD, first guess at the structure, which DFT may not use (11 atoms): 16 s on 4 vCPUs (AMD EPYC).", "Our DFT code, r²SCAN single point, 10 runs (11 atoms): from 13 s (192 k-points, light settings) to 40 s (192 k-points, spin-polarised, light settings) on 4 vCPUs (AMD EPYC), summing to 3.9 min.", "Our DFT code, r²SCAN single point, 5 runs (22 atoms, spin-polarised, light settings): from 23 s (162 k-points) to 46 s (150 k-points) on 16 vCPUs (AMD EPYC), summing to 2.7 min.", "Our DFT code, r²SCAN relaxation (11 atoms, 240 k-points, 5 steps): 13 s on 16 vCPUs (AMD EPYC).", "Our DFT code, r²SCAN single point with band energies (11 atoms, 240 k-points, bands at 206 k-points): 14 s on 16 vCPUs (AMD EPYC).", "Our DFT code, r²SCAN single point with density of states (11 atoms, 144 k-points, 1,152-point k-mesh for the density of states): 14 s on 16 vCPUs (AMD EPYC).", "Our DFT code, r²SCAN+SOC single point with density of states (11 atoms, 144 k-points, 1,152-point k-mesh for the density of states): 51 s on 16 vCPUs (AMD EPYC).", "Together these used 85 vCPU-minutes."]}}